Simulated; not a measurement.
{"formula": "CaY2Se3", "space_group": "Immm", "property": "orbital make-up of the electronic states", "method": {"name": "r²SCAN, with Löwdin's projections of the states", "program": "our DFT code", "known_error": "In our tests on 61 crystals, our DFT code and VASP agreed within 0.05 eV on a centre and 1 point on a share nine times in ten, but another choice of orbitals often changes a share by 10 to 60% of itself, and typically moves a centre by 0.1 eV, or by 0.3 for an early metal's d and 0.7 for a metal's p."}, "notes": ["Our DFT code projects the states on free atoms' orbitals, made orthogonal by Löwdin's method, and our own script averages over energy, so counts and shares are approximate.", "A shell's centre is the mean energy of the middle 80% of its filled states, over all its element's atoms, and its marks are the means around their 10% and 90% points. Its count includes its share of the bonds, so a formally empty shell has one too.", "Energies are from the Fermi level, and states are counted down to −17 eV. A shell may have gaps between its marks, so its centre is a mean and needn't be a level. Weight in a distant band can pull a mark far out, and the centre too.", "Densities of states are of both spins, and are converged to about 5%, except beside narrow peaks and in dips. Those at the Fermi level are averaged over about 0.1 eV, so beside a steep edge they take in its tail.", "The rest of the states lies in shells that aren't named, such as most elements' outer s, or in no orbital, as between the atoms. Most metals' empty p shells aren't projected on, so their neighbours' counts and shares take in part of that weight.", "The empty d shell of Ca is projected on for the shares, and not for the counts.", "The d shells of Ca and Y are wide enough to take in part of the neighbours' states, so their weight in the filled states and at the Fermi level can be too high.", "These states are calculated without spin–orbit coupling, which would split Se 4p."], "structure": {"cell": {"a": 4.087, "b": 5.796, "c": 12.345}, "sites": [["Ca", "2a", 0, 0, 0], ["Y", "4i", 0, 0, 0.3347], ["Se", "2d", 0.5, 0, 0.5], ["Se", "4j", 0.5, 0, 0.1675]], "relaxed_in": "r²SCAN", "starting_structure": "a calculated one from the Alexandria database"}, "values": {"filled_shells": {"Y 4d": {"electrons_per_atom": 2.2, "centre_eV": null, "lower_mark_eV": null, "upper_mark_eV": -0.3}, "Se 4p": {"electrons_per_atom": 4.9, "centre_eV": -5.03, "lower_mark_eV": -6.2, "upper_mark_eV": -4.1}}, "states_at_the_fermi_level_per_eV_per_atom": 0.38, "mean_states_per_eV_per_atom_in_ranges_from_the_fermi_level": {"−1.5 to 0 eV": 0.22, "−0.3 to 0 eV": 0.36, "0 to 0.3 eV": 0.42, "0 to 1.5 eV": 0.61}, "shares_at_the_fermi_level_percent": {"Y 4d": 74, "Ca 3d": 10, "Se 4p": 9, "the rest": 7}, "states_at_the_fermi_level_per_eV_per_atom_of_its_element": {"Ca 3d": 0.24, "Y 4d": 0.85, "Se 4p": 0.065}}, "ground_state": {"method": "r²SCAN", "program": "our DFT code", "energy_above_hull_meV_per_atom": 18, "magnetic_order": "none"}, "notes_on_the_results": {"notes": ["Part of Y 4d lies far down, among the s bands, which pull its lower mark down to −11.0 eV, and can pull its centre too, which comes out at −3.82 eV, so neither is given as a value.", "Within 1.5 eV of the Fermi level the density of states, per eV and atom and averaged over about 0.1 eV, is highest (0.96) at the upper end of that range. Within 1.5 eV of the Fermi level it is lowest (0.052) at the lower end of that range.", "The remaining notes are on the crystal's structure and ground state.", "The crystal lies 18 meV per atom above another structure of this formula, one from OQMD in space group P-3m1."]}, "run_times": {"this_property": ["Our DFT code, r²SCAN single point with density of states, 2 runs (6 atoms, 9×9×9 k-mesh, 17×17×17 k-mesh for the density of states): 23 to 25 s each on 16 vCPUs (AMD EPYC).", "Of these, the runs added for the analysis of the shells (methods run: r²SCAN) used 6.1 vCPU-minutes.", "Of these, the runs added for the analysis of the Fermi level (methods run: r²SCAN) used 6.7 vCPU-minutes.", "A calculation may also rest on runs that weren't added for it."]}}